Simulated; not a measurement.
{"formula": "LiAlSi4O10", "space_group": "P2/c", "property": "band gap under pressure", "method": {"name": "r²SCAN, from cells of slightly less and more volume with the shape and atoms relaxed, at 0 K", "program": "dft", "known_error": "In our tests of r²SCAN on nine mostly stiff crystals without moments, the gap's dE/d ln V was on average 1.0 eV from the measured one and its dE/dP 7 meV per GPa, though a soft crystal's error per GPa can be many times that."}, "notes": ["The remaining notes are on the crystal's structure and ground state.", "The gap in r²SCAN is typically 20 to 30% too narrow, by our tests."], "caution": "Some of these results are doubtful; see the notes after them.", "structure": {"cell": {"a": 7.656, "b": 5.138, "c": 11.794, "beta": 113.05}, "sites": [["Li", "2e", 0, 0.2558, 0.25], ["Al", "2e", 0, 0.7561, 0.25], ["Si", "4g", 0.2891, 0.4836, 0.4981], ["Si", "4g", 0.2891, 0.0135, 0.1477], ["O", "2b", 0.5, 0.5, 0], ["O", "2f", 0.5, 0.9669, 0.25], ["O", "4g", 0.1333, 0.4657, 0.8616], ["O", "4g", 0.1348, 0.0219, 0.7075], ["O", "4g", 0.2522, 0.1927, 0.5368], ["O", "4g", 0.2688, 0.3077, 0.095]], "relaxed_in": "r²SCAN", "starting_structure": "a measured one from the Crystallography Open Database"}, "values": {"gap_slope_with_pressure_meV_per_GPa": null, "gap_slope_with_log_volume_eV": null, "least_direct_gap_slope_with_log_volume_eV": null, "hydrostatic_bulk_modulus_GPa": null}, "ground_state": {"method": "r²SCAN", "program": "dft", "energy_above_hull_meV_per_atom": 4, "band_gap_eV": 6.06, "magnetic_order": "none"}, "notes_on_the_results": {"notes": ["Under pressure the structure rearranges, with atoms moving by up to 0.12 Å, so the numbers that follow may be far off, and don't count as results. With 2% less and more volume (steps of 0.02 in ln V), and the shape and atoms relaxed, the pressure changes by +0.95 and −0.95 GPa, which is a bulk modulus of 47.7 GPa. Each 1% of volume changes a by 0.12%, b by 0.51% and c by 0.44%, and the angles too. The r²SCAN gap changes by +66 meV when squeezed and by −63 meV when stretched, so dE/d ln V is −3.23 eV and dE/dP is 67.8 meV per GPa. The least direct gap changes by +64 meV when squeezed and by −61 meV when stretched, so its dE/d ln V is −3.14 eV and its dE/dP is 65.8 meV per GPa."]}, "run_times": {"this_property": ["r²SCAN relaxation in a fixed cell, 7 runs (32 atoms, 96 k-points): from 19 s to 34 s (both of those: 5 steps) on 16 vCPUs (AMD EPYC), summing to 3.2 min.", "r²SCAN single point with band energies, 3 runs (32 atoms, 24 k-points): from 13 s (bands at 55 k-points) to 15 s (bands at 56 k-points) on 16 vCPUs (AMD EPYC), summing to 41 s.", "Together these used 62 vCPU-minutes."]}}